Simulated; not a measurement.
{"formula": "FeBr2", "space_group": "P-3m1", "property": "the electronic and static permittivities, Born charges and optical vibrations at Γ", "method": {"name": "the dielectric response, starting from the crystal as relaxed in HSE06+D3", "program": "Our DFT code for the ground state", "in_general": "Perturbation theory gives the electronic permittivity and, except in most magnets, the Born charges. Where it can't take the ground state's functional, another stands in. Harmonic vibrations give the ions' part. Against measurements, r²SCAN's electronic permittivity was typically 5% off (HSE06's 2%), at worst 31% high or 66% low, and the top frequency 3%. Across 120 crystals, r²SCAN's static permittivity was typically 4% off below 20, and 21% above. Our DFT code gives the electrons' response and force constants. A repeat uses VASP. Our own scripts take slopes where runs give only forces or Berry phases, impose symmetry and sum rules, find the modes, and apply Gonze and Lee's formulas."}, "caution": "Some of these results are doubtful; see the notes after them.", "structure": {"cell": {"a": 3.731, "c": 6.086}, "sites": [["Fe", "1a", 0, 0, 0], ["Br", "2d", "1/3", "2/3", 0.2438]], "relaxed_in": "HSE06+D3", "starting_structure": "a measured one from the Crystallography Open Database"}, "values": {"electronic_permittivity": null, "static_permittivity": null, "refractive_index": null, "birefringence": null, "lowest_optical_vibration_at_Γ_in_cm⁻¹": null, "highest_vibration_at_Γ_without_the_longitudinal_shift_in_cm⁻¹": null, "highest_vibration_at_Γ_with_the_longitudinal_shift_in_cm⁻¹": null}, "notes_on_the_results": {"notes": ["Permittivity: no result. Its electrons found their state only from a start with a U, so the response's own runs could settle in another."], "on_the_method": {"caveats": ["D3's coefficients change steeply with this crystal's size, which may have given it a false cell, energy, modulus or magnetic order."]}}}